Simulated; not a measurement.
{"material": "amorphous Hf₀.₆Sc₀.₄O₁.₈ on 4H-SiC", "family": "amorphous insulators on GaN and silicon carbide", "design": {"channel": "4H-SiC", "host": "Hf", "guest": "Sc", "share": 0.4, "nitrogen": 0}, "what": "one periodic stack of amorphous Hf₀.₆Sc₀.₄O₁.₈ and 4H-SiC(0001), with two interfaces", "formula": "Hf21Sc14C120H24O75Si120", "method": "Quenched from the melt with the learned potential PET-MAD, and partly relaxed in r²SCAN with the channel's inner planes held. The barriers use this stack's line-up, HSE06 edges for the channel, and dielectric-dependent PBE0 edges for the vibrating glass. The channel is two mirrored halves, whose backs are capped with hydrogen and face each other across a gap.", "check_against_measurements": {"summary": "Barriers for holes were compared with 18 photoemission values from three groups, mostly of simple oxides on GaN. A change of insulator within one group's values was 0.63 eV off, against 1.03 eV for predicting no change, but among the metal oxides alone it was hardly better than predicting no change. Barriers for electrons failed the same check (1.6 eV off, no better than no change), and oxynitrides, the interface's own dipole and the other properties are unchecked.", "properties": {"barrier for holes": {"bar": "missed, with an error in a change of 0.63 eV, where 0.5 was allowed and predicting no change gives 1.03", "least_change_taken_as_resolved": "0.65 eV"}}, "failed": {"barrier for electrons": "an error in a change of 1.63 eV, against a bar of 0.50 and 1.60 for predicting no change"}}, "known_limit": "Against 12 measured cases on GaN and SiC, ten of this method's conduction edges were within about 0.8 eV, as often high as low. MgO's was about 3 eV too low, and that of an oxide of Al and Ti 1.5 eV too high. So a change in the barrier for electrons between insulators was no better than predicting none.", "caveats": ["By our own rule, a cell is partly crystallised if its cations' strongest Bragg peak is over half a perfect crystal's. Glassy ones have 0.15 to 0.4 of it, and some lie between.", "The hybrid's gaps of these glasses can miss those of real films by about 2 eV either way. Silica's is 9.9 eV against a measured 8.9 (Afanas'ev and Stesmans, 2000), and MgO's barriers on GaN are 2.3 eV for holes and 0.1 for electrons, against a measured 1.2 and 2.8 (Supardan and colleagues, 2019)."], "against_photoemission": "This very pair wasn't compared. In the check's HfO₂ on 4H-SiC, the insulator's conduction edge over the channel's valence edge is 0.23 eV above one group's measured value, and the barrier for holes is 0.57 eV above one group's measured value. This design may miss by another amount.", "quench_ps": 13.8, "partly_crystallised": false, "strongest_bragg_peak_of_the_cations": 0.496, "barriers_ev": {"electrons": 0.59, "holes": 2.349}, "r2scan_gap_at_one_k_point_ev": 2.841, "largest_force_left_ev_angstrom": 0.054, "structure_from_learned_potential": {"lattice_angstrom": [[9.228, 5.328, 0.0], [-9.228, 5.328, 0.0], [0.0, 0.0, 43.857]], "sites_fractional": [["Si", 0.0021, 0.5082, 0.6268], ["Si", 0.1695, 0.8379, 0.6246], ["Si", 0.9986, 0.005, 0.626], ["Si", 0.1687, 0.339, 0.6231], ["Si", 0.3349, 0.67, 0.625], ["Si", 0.3281, 0.1679, 0.625], ["Si", 0.4993, 0.5056, 0.6259], ["Si", 0.6704, 0.8426, 0.6252], ["Si", 0.5003, 0.0095, 0.6261], ["Si", 0.6667, 0.3367, 0.6243], ["Si", 0.8308, 0.6703, 0.6257], ["Si", 0.8357, 0.1715, 0.6259], ["C", 0.1679, 0.6704, 0.6109], ["C", 0.3329, 0.0042, 0.6103], ["C", 0.1641, 0.1683, 0.6103], ["C", 0.3362, 0.5059, 0.6097], ["C", 0.501, 0.8401, 0.6121], ["C", 0.4981, 0.3365, 0.6116], ["C", 0.6662, 0.6714, 0.6111], ["C", 0.8356, 0.0059, 0.6104], ["C", 0.6688, 0.1712, 0.6109], ["C", 0.8341, 0.5048, 0.6114], ["C", 0.9999, 0.8368, 0.612], ["C", 0.0002, 0.3402, 0.6114], ["Si", 0.1667, 0.6668, 0.5677], ["Si", 0.3333, 0.0006, 0.5675], ["Si", 0.1658, 0.1662, 0.5674], ["Si", 0.3343, 0.5013, 0.5672], ["Si", 0.5002, 0.8347, 0.5682], ["Si", 0.4993, 0.3338, 0.5679], ["Si", 0.6664, 0.6673, 0.5678], ["Si", 0.8339, 0.0011, 0.5676], ["Si", 0.667, 0.1671, 0.5678], ["Si", 0.8337, 0.5008, 0.5679], ["Si", 0.9997, 0.8339, 0.568], ["Si", 0.9995, 0.3347, 0.5679], ["C", 0.1667, 0.5, 0.5532], ["C", 0.3333, 0.8333, 0.5532], ["C", 0.1667, 1.0, 0.5532], ["C", 0.3333, 0.3333, 0.5532], ["C", 0.5, 0.6667, 0.5532], ["C", 0.5, 0.1667, 0.5532], ["C", 0.6667, 0.5, 0.5532], ["C", 0.8333, 0.8333, 0.5532], ["C", 0.6667, 1.0, 0.5532], ["C", 0.8333, 0.3333, 0.5532], ["C", 0.0, 0.6667, 0.5532], ["C", 0.0, 0.1667, 0.5532], ["Si", 0.1667, 0.5, 0.51], ["Si", 0.3333, 0.8333, 0.51], ["Si", 0.1667, 1.0, 0.51], ["Si", 0.3333, 0.3333, 0.51], ["Si", 0.5, 0.6667, 0.51], ["Si", 0.5, 0.1667, 0.51], ["Si", 0.6667, 0.5, 0.51], ["Si", 0.8333, 0.8333, 0.51], ["Si", 0.6667, 1.0, 0.51], ["Si", 0.8333, 0.3333, 0.51], ["Si", 0.0, 0.6667, 0.51], ["Si", 0.0, 0.1667, 0.51], ["C", 0.1667, 0.6667, 0.4957], ["C", 0.3333, 0.0, 0.4957], ["C", 0.1667, 0.1667, 0.4957], ["C", 0.3333, 0.5, 0.4957], ["C", 0.5, 0.8333, 0.4957], ["C", 0.5, 0.3333, 0.4957], ["C", 0.6667, 0.6667, 0.4957], ["C", 0.8333, 0.0, 0.4957], ["C", 0.6667, 0.1667, 0.4957], ["C", 0.8333, 0.5, 0.4957], ["C", 0.0, 0.8333, 0.4957], ["C", 0.0, 0.3333, 0.4957], ["Si", 0.1667, 0.6667, 0.4526], ["Si", 0.3333, 0.0, 0.4526], ["Si", 0.1667, 0.1667, 0.4526], ["Si", 0.3333, 0.5, 0.4526], ["Si", 0.5, 0.8333, 0.4526], ["Si", 0.5, 0.3333, 0.4526], ["Si", 0.6667, 0.6667, 0.4526], ["Si", 0.8333, 0.0, 0.4526], ["Si", 0.6667, 0.1667, 0.4526], ["Si", 0.8333, 0.5, 0.4526], ["Si", 0.0, 0.8333, 0.4526], ["Si", 0.0, 0.3333, 0.4526], ["C", 1.0, 0.5, 0.4384], ["C", 0.1667, 0.8333, 0.4384], ["C", 0.0, 0.0, 0.4384], ["C", 0.1667, 0.3333, 0.4384], ["C", 0.3333, 0.6667, 0.4384], ["C", 0.3333, 0.1667, 0.4384], ["C", 0.5, 0.5, 0.4384], ["C", 0.6667, 0.8333, 0.4384], ["C", 0.5, 1.0, 0.4384], ["C", 0.6667, 0.3333, 0.4384], ["C", 0.8333, 0.6667, 0.4384], ["C", 0.8333, 0.1667, 0.4384], ["Si", 1.0, 0.5, 0.3952], ["Si", 0.1667, 0.8333, 0.3952], ["Si", 0.0, 0.0, 0.3952], ["Si", 0.1667, 0.3333, 0.3952], ["Si", 0.3333, 0.6667, 0.3952], ["Si", 0.3333, 0.1667, 0.3952], ["Si", 0.5, 0.5, 0.3952], ["Si", 0.6667, 0.8333, 0.3952], ["Si", 0.5, 1.0, 0.3952], ["Si", 0.6667, 0.3333, 0.3952], ["Si", 0.8333, 0.6667, 0.3952], ["Si", 0.8333, 0.1667, 0.3952], ["C", 0.1667, 0.6667, 0.3808], ["C", 0.3333, 0.0, 0.3808], ["C", 0.1667, 0.1667, 0.3808], ["C", 0.3333, 0.5, 0.3808], ["C", 0.5, 0.8333, 0.3808], ["C", 0.5, 0.3333, 0.3808], ["C", 0.6667, 0.6667, 0.3808], ["C", 0.8333, 0.0, 0.3808], ["C", 0.6667, 0.1667, 0.3808], ["C", 0.8333, 0.5, 0.3808], ["C", 0.0, 0.8333, 0.3808], ["C", 0.0, 0.3333, 0.3808], ["H", 0.1667, 0.6667, 0.3564], ["H", 0.3333, 0.0, 0.3564], ["H", 0.1667, 0.1667, 0.3564], ["H", 0.3333, 0.5, 0.3564], ["H", 0.5, 0.8333, 0.3564], ["H", 0.5, 0.3333, 0.3564], ["H", 0.6667, 0.6667, 0.3564], ["H", 0.8333, 0.0, 0.3564], ["H", 0.6667, 0.1667, 0.3564], ["H", 0.8333, 0.5, 0.3564], ["H", 0.0, 0.8333, 0.3564], ["H", 0.0, 0.3333, 0.3564], ["Si", 0.9982, 0.5001, 0.9983], ["Si", 0.1668, 0.8375, 0.9993], ["Si", 0.9949, 0.9983, 0.9999], ["Si", 0.1718, 0.3397, 0.0002], ["Si", 0.3355, 0.6695, 0.9992], ["Si", 0.3305, 0.1673, 0.9997], ["Si", 0.5008, 0.502, 0.0003], ["Si", 0.6668, 0.8349, 1.0], ["Si", 0.5006, 0.0017, 0.9992], ["Si", 0.663, 0.333, 0.0003], ["Si", 0.8324, 0.6692, 0.0005], ["Si", 0.8389, 0.1708, 0.9984], ["C", 0.1661, 0.6681, 0.0124], ["C", 0.3336, 0.0019, 0.0142], ["C", 0.1634, 0.1676, 0.0137], ["C", 0.3358, 0.5044, 0.0146], ["C", 0.5001, 0.8347, 0.014], ["C", 0.4975, 0.3335, 0.0142], ["C", 0.6668, 0.6681, 0.0146], ["C", 0.8324, 0.0023, 0.0141], ["C", 0.6691, 0.1684, 0.013], ["C", 0.8329, 0.5013, 0.0137], ["C", 0.9998, 0.8345, 0.0143], ["C", 0.0028, 0.3378, 0.0137], ["Si", 0.1665, 0.6668, 0.0567], ["Si", 0.3334, 0.0003, 0.0572], ["Si", 0.1658, 0.1667, 0.0571], ["Si", 0.3338, 0.5011, 0.0575], ["Si", 0.4999, 0.8334, 0.0571], ["Si", 0.4994, 0.3332, 0.0573], ["Si", 0.6667, 0.6669, 0.0575], ["Si", 0.8332, 0.0007, 0.0572], ["Si", 0.6672, 0.1667, 0.0568], ["Si", 0.8335, 0.5002, 0.0571], ["Si", 0.0001, 0.8336, 0.0574], ["Si", 0.0004, 0.3342, 0.057], ["C", 0.1667, 0.5, 0.0716], ["C", 0.3333, 0.8333, 0.0716], ["C", 0.1667, 1.0, 0.0716], ["C", 0.3333, 0.3333, 0.0716], ["C", 0.5, 0.6667, 0.0716], ["C", 0.5, 0.1667, 0.0716], ["C", 0.6667, 0.5, 0.0716], ["C", 0.8333, 0.8333, 0.0716], ["C", 0.6667, 1.0, 0.0716], ["C", 0.8333, 0.3333, 0.0716], ["C", 0.0, 0.6667, 0.0716], ["C", 0.0, 0.1667, 0.0716], ["Si", 0.1667, 0.5, 0.1148], ["Si", 0.3333, 0.8333, 0.1148], ["Si", 0.1667, 1.0, 0.1148], ["Si", 0.3333, 0.3333, 0.1148], ["Si", 0.5, 0.6667, 0.1148], ["Si", 0.5, 0.1667, 0.1148], ["Si", 0.6667, 0.5, 0.1148], ["Si", 0.8333, 0.8333, 0.1148], ["Si", 0.6667, 1.0, 0.1148], ["Si", 0.8333, 0.3333, 0.1148], ["Si", 0.0, 0.6667, 0.1148], ["Si", 0.0, 0.1667, 0.1148], ["C", 0.1667, 0.6667, 0.1292], ["C", 0.3333, 0.0, 0.1292], ["C", 0.1667, 0.1667, 0.1292], ["C", 0.3333, 0.5, 0.1292], ["C", 0.5, 0.8333, 0.1292], ["C", 0.5, 0.3333, 0.1292], ["C", 0.6667, 0.6667, 0.1292], ["C", 0.8333, 0.0, 0.1292], ["C", 0.6667, 0.1667, 0.1292], ["C", 0.8333, 0.5, 0.1292], ["C", 0.0, 0.8333, 0.1292], ["C", 0.0, 0.3333, 0.1292], ["Si", 0.1667, 0.6667, 0.1722], ["Si", 0.3333, 0.0, 0.1722], ["Si", 0.1667, 0.1667, 0.1722], ["Si", 0.3333, 0.5, 0.1722], ["Si", 0.5, 0.8333, 0.1722], ["Si", 0.5, 0.3333, 0.1722], ["Si", 0.6667, 0.6667, 0.1722], ["Si", 0.8333, 0.0, 0.1722], ["Si", 0.6667, 0.1667, 0.1722], ["Si", 0.8333, 0.5, 0.1722], ["Si", 0.0, 0.8333, 0.1722], ["Si", 0.0, 0.3333, 0.1722], ["C", 1.0, 0.5, 0.1865], ["C", 0.1667, 0.8333, 0.1865], ["C", 0.0, 0.0, 0.1865], ["C", 0.1667, 0.3333, 0.1865], ["C", 0.3333, 0.6667, 0.1865], ["C", 0.3333, 0.1667, 0.1865], ["C", 0.5, 0.5, 0.1865], ["C", 0.6667, 0.8333, 0.1865], ["C", 0.5, 1.0, 0.1865], ["C", 0.6667, 0.3333, 0.1865], ["C", 0.8333, 0.6667, 0.1865], ["C", 0.8333, 0.1667, 0.1865], ["Si", 1.0, 0.5, 0.2296], ["Si", 0.1667, 0.8333, 0.2296], ["Si", 0.0, 0.0, 0.2296], ["Si", 0.1667, 0.3333, 0.2296], ["Si", 0.3333, 0.6667, 0.2296], ["Si", 0.3333, 0.1667, 0.2296], ["Si", 0.5, 0.5, 0.2296], ["Si", 0.6667, 0.8333, 0.2296], ["Si", 0.5, 1.0, 0.2296], ["Si", 0.6667, 0.3333, 0.2296], ["Si", 0.8333, 0.6667, 0.2296], ["Si", 0.8333, 0.1667, 0.2296], ["C", 0.1667, 0.6667, 0.244], ["C", 0.3333, 0.0, 0.244], ["C", 0.1667, 0.1667, 0.244], ["C", 0.3333, 0.5, 0.244], ["C", 0.5, 0.8333, 0.244], ["C", 0.5, 0.3333, 0.244], ["C", 0.6667, 0.6667, 0.244], ["C", 0.8333, 0.0, 0.244], ["C", 0.6667, 0.1667, 0.244], ["C", 0.8333, 0.5, 0.244], ["C", 0.0, 0.8333, 0.244], ["C", 0.0, 0.3333, 0.244], ["H", 0.1667, 0.6667, 0.2684], ["H", 0.3333, 0.0, 0.2684], ["H", 0.1667, 0.1667, 0.2684], ["H", 0.3333, 0.5, 0.2684], ["H", 0.5, 0.8333, 0.2684], ["H", 0.5, 0.3333, 0.2684], ["H", 0.6667, 0.6667, 0.2684], ["H", 0.8333, 0.0, 0.2684], ["H", 0.6667, 0.1667, 0.2684], ["H", 0.8333, 0.5, 0.2684], ["H", 0.0, 0.8333, 0.2684], ["H", 0.0, 0.3333, 0.2684], ["Hf", 0.9617, 0.2067, 0.8095], ["O", 0.8167, 0.6632, 0.6637], ["O", 0.353, 0.6581, 0.7806], ["O", 0.177, 0.8385, 0.6625], ["O", 0.7849, 0.5683, 0.8458], ["Hf", 0.5047, 0.7749, 0.7474], ["Hf", 0.5953, 0.5481, 0.8734], ["O", 0.1708, 0.8486, 0.9614], ["O", 0.9245, 0.3647, 0.8401], ["O", 0.9815, 0.9045, 0.8466], ["O", 0.7666, 0.616, 0.9051], ["O", 0.5208, 0.1721, 0.779], ["Sc", 0.9564, 0.7393, 0.8692], ["O", 0.5648, 0.686, 0.9078], ["O", 0.9977, 0.9886, 0.7266], ["O", 0.1474, 0.7627, 0.8502], ["Sc", 0.8178, 0.503, 0.6899], ["O", 0.2394, 0.8599, 0.7876], ["O", 0.7398, 0.4648, 0.7739], ["O", 0.9006, 0.4533, 0.7293], ["O", 0.4097, 0.421, 0.8971], ["O", 0.3527, 0.8181, 0.7256], ["O", 0.6646, 0.3385, 0.6622], ["O", 0.339, 0.6726, 0.9608], ["O", 0.2794, 0.9685, 0.9075], ["Hf", 0.3078, 0.4415, 0.6944], ["O", 0.063, 0.7438, 0.7167], ["O", 0.9413, 0.0276, 0.7908], ["O", 0.869, 0.1841, 0.9616], ["O", 0.4932, 0.6123, 0.7184], ["O", 0.834, 0.1859, 0.7293], ["Hf", 0.3782, 0.5326, 0.9319], ["Sc", 0.8349, 0.8715, 0.7603], ["Hf", 0.485, 0.1824, 0.6899], ["O", 0.5483, 0.0997, 0.7235], ["Hf", 0.4322, 0.2506, 0.8112], ["O", 0.3885, 0.794, 0.8955], ["Sc", 0.6047, 0.0618, 0.8104], ["O", 0.1049, 0.3059, 0.7746], ["O", 0.8422, 0.1655, 0.6629], ["Hf", 0.8215, 0.4442, 0.8154], ["O", 0.4985, 0.0371, 0.6627], ["Hf", 0.7077, 0.2633, 0.7474], ["O", 0.5493, 0.9527, 0.7715], ["O", 0.3114, 0.1583, 0.9628], ["Hf", 0.78, 0.7977, 0.9296], ["O", 0.8286, 0.6689, 0.9623], ["O", 0.1986, 0.5296, 0.7157], ["Hf", 0.2293, 0.6879, 0.8123], ["Hf", 0.8815, 0.0738, 0.6987], ["Hf", 0.5754, 0.8521, 0.8739], ["O", 0.4931, 0.9921, 0.9623], ["Hf", 0.9371, 0.6382, 0.7541], ["O", 0.1147, 0.1653, 0.9117], ["Sc", 0.1825, 0.1845, 0.7463], ["O", 0.446, 0.4097, 0.8409], ["O", 0.2537, 0.1195, 0.7828], ["O", 0.2859, 0.0564, 0.7201], ["O", 0.7638, 0.0671, 0.8369], ["Hf", 0.7654, 0.2318, 0.8706], ["O", 0.3178, 0.1586, 0.6626], ["Hf", 0.2022, 0.6951, 0.6931], ["O", 0.0036, 0.5307, 0.6648], ["Sc", 0.0332, 0.3654, 0.7389], ["O", 0.9813, 0.4911, 0.9598], ["Sc", 0.5666, 0.4887, 0.7455], ["O", 0.9817, 0.877, 0.9064], ["O", 0.6758, 0.8317, 0.9631], ["O", 0.3648, 0.335, 0.7237], ["O", 0.4382, 0.865, 0.8337], ["O", 0.4504, 0.4144, 0.7836], ["Sc", 0.6706, 0.7061, 0.6903], ["O", 0.2745, 0.5444, 0.8352], ["O", 0.5676, 0.052, 0.8769], ["O", 0.7921, 0.3805, 0.9007], ["O", 0.9831, 0.9776, 0.9623], ["O", 0.7682, 0.9254, 0.8952], ["O", 0.585, 0.6978, 0.8475], ["O", 0.909, 0.2023, 0.8925], ["Sc", 0.9686, 0.0477, 0.8765], ["O", 0.6297, 0.2652, 0.8324], ["Sc", 0.1047, 0.95, 0.8082], ["O", 0.996, 0.0046, 0.6642], ["Hf", 0.8098, 0.4869, 0.938], ["O", 0.3268, 0.6625, 0.6626], ["O", 0.1871, 0.458, 0.9069], ["Sc", 0.4612, 0.581, 0.8082], ["O", 0.184, 0.3465, 0.6592], ["O", 0.6875, 0.8552, 0.6622], ["O", 0.6239, 0.7108, 0.7746], ["O", 0.4966, 0.506, 0.9631], ["Hf", 0.0268, 0.2833, 0.9301], ["Hf", 0.1587, 0.0224, 0.9345], ["O", 0.7772, 0.6471, 0.7262], ["Sc", 0.2443, 0.3927, 0.866], ["O", 0.7141, 0.8864, 0.7224], ["Hf", 0.3419, 0.9398, 0.8664], ["O", 0.9524, 0.7938, 0.7804], ["O", 0.3129, 0.0746, 0.8389], ["O", 0.0921, 0.2145, 0.8444], ["O", 0.4973, 0.5168, 0.6639], ["O", 0.0909, 0.251, 0.7121], ["O", 0.8058, 0.2504, 0.7879], ["Hf", 0.3718, 0.9884, 0.754], ["O", 0.6272, 0.3644, 0.7173], ["Sc", 0.109, 0.9432, 0.6937], ["Sc", 0.343, 0.85, 0.9371], ["O", 0.6598, 0.3409, 0.9629], ["O", 0.1912, 0.3612, 0.9626], ["O", 0.0219, 0.5723, 0.7918]]}, "structure_after_r2scan": {"lattice_angstrom": [[9.228, 5.328, 0.0], [-9.228, 5.328, 0.0], [0.0, 0.0, 43.857]], "sites_fractional": [["Si", 0.9998, 0.5003, 0.626], ["Si", 0.1683, 0.8315, 0.6253], ["Si", 0.9992, 0.999, 0.626], ["Si", 0.1657, 0.3349, 0.6227], ["Si", 0.3348, 0.6667, 0.6245], ["Si", 0.3295, 0.168, 0.6248], ["Si", 0.4968, 0.4992, 0.6251], ["Si", 0.6708, 0.8379, 0.6259], ["Si", 0.4985, 0.0055, 0.6262], ["Si", 0.6646, 0.3317, 0.6247], ["Si", 0.8309, 0.6651, 0.6264], ["Si", 0.8344, 0.1651, 0.626], ["C", 0.1666, 0.6654, 0.6108], ["C", 0.3308, 0.0006, 0.6109], ["C", 0.1635, 0.1652, 0.6104], ["C", 0.3346, 0.5017, 0.6095], ["C", 0.502, 0.8373, 0.6124], ["C", 0.4988, 0.3335, 0.6108], ["C", 0.6659, 0.6673, 0.6119], ["C", 0.8351, 0.0004, 0.6106], ["C", 0.668, 0.1671, 0.6112], ["C", 0.8325, 0.5002, 0.6117], ["C", 0.9994, 0.8315, 0.6122], ["C", 0.9974, 0.3341, 0.6109], ["Si", 0.1664, 0.666, 0.5676], ["Si", 0.3327, 1.0, 0.5678], ["Si", 0.1657, 0.1656, 0.5675], ["Si", 0.334, 0.5006, 0.5671], ["Si", 0.5007, 0.8345, 0.5683], ["Si", 0.4996, 0.3333, 0.5676], ["Si", 0.6666, 0.6667, 0.568], ["Si", 0.8337, 0.0001, 0.5677], ["Si", 0.667, 0.1665, 0.5679], ["Si", 0.8333, 0.5, 0.568], ["Si", 0.9997, 0.8329, 0.5682], ["Si", 0.9988, 0.3335, 0.5677], ["C", 0.1667, 0.5, 0.5532], ["C", 0.3333, 0.8333, 0.5532], ["C", 0.1667, 1.0, 0.5532], ["C", 0.3333, 0.3333, 0.5532], ["C", 0.5, 0.6667, 0.5532], ["C", 0.5, 0.1667, 0.5532], ["C", 0.6667, 0.5, 0.5532], ["C", 0.8333, 0.8333, 0.5532], ["C", 0.6667, 1.0, 0.5532], ["C", 0.8333, 0.3333, 0.5532], ["C", 0.0, 0.6667, 0.5532], ["C", 0.0, 0.1667, 0.5532], ["Si", 0.1667, 0.5, 0.51], ["Si", 0.3333, 0.8333, 0.51], ["Si", 0.1667, 1.0, 0.51], ["Si", 0.3333, 0.3333, 0.51], ["Si", 0.5, 0.6667, 0.51], ["Si", 0.5, 0.1667, 0.51], ["Si", 0.6667, 0.5, 0.51], ["Si", 0.8333, 0.8333, 0.51], ["Si", 0.6667, 1.0, 0.51], ["Si", 0.8333, 0.3333, 0.51], ["Si", 0.0, 0.6667, 0.51], ["Si", 0.0, 0.1667, 0.51], ["C", 0.1667, 0.6667, 0.4957], ["C", 0.3333, 0.0, 0.4957], ["C", 0.1667, 0.1667, 0.4957], ["C", 0.3333, 0.5, 0.4957], ["C", 0.5, 0.8333, 0.4957], ["C", 0.5, 0.3333, 0.4957], ["C", 0.6667, 0.6667, 0.4957], ["C", 0.8333, 0.0, 0.4957], ["C", 0.6667, 0.1667, 0.4957], ["C", 0.8333, 0.5, 0.4957], ["C", 0.0, 0.8333, 0.4957], ["C", 0.0, 0.3333, 0.4957], ["Si", 0.1667, 0.6667, 0.4526], ["Si", 0.3333, 0.0, 0.4526], ["Si", 0.1667, 0.1667, 0.4526], ["Si", 0.3333, 0.5, 0.4526], ["Si", 0.5, 0.8333, 0.4526], ["Si", 0.5, 0.3333, 0.4526], ["Si", 0.6667, 0.6667, 0.4526], ["Si", 0.8333, 0.0, 0.4526], ["Si", 0.6667, 0.1667, 0.4526], ["Si", 0.8333, 0.5, 0.4526], ["Si", 0.0, 0.8333, 0.4526], ["Si", 0.0, 0.3333, 0.4526], ["C", 1.0, 0.5, 0.4384], ["C", 0.1667, 0.8333, 0.4384], ["C", 0.0, 0.0, 0.4384], ["C", 0.1667, 0.3333, 0.4384], ["C", 0.3333, 0.6667, 0.4384], ["C", 0.3333, 0.1667, 0.4384], ["C", 0.5, 0.5, 0.4384], ["C", 0.6667, 0.8333, 0.4384], ["C", 0.5, 1.0, 0.4384], ["C", 0.6667, 0.3333, 0.4384], ["C", 0.8333, 0.6667, 0.4384], ["C", 0.8333, 0.1667, 0.4384], ["Si", 1.0, 0.5, 0.3952], ["Si", 0.1667, 0.8333, 0.3952], ["Si", 0.0, 0.0, 0.3952], ["Si", 0.1667, 0.3333, 0.3952], ["Si", 0.3333, 0.6667, 0.3952], ["Si", 0.3333, 0.1667, 0.3952], ["Si", 0.5, 0.5, 0.3952], ["Si", 0.6667, 0.8333, 0.3952], ["Si", 0.5, 1.0, 0.3952], ["Si", 0.6667, 0.3333, 0.3952], ["Si", 0.8333, 0.6667, 0.3952], ["Si", 0.8333, 0.1667, 0.3952], ["C", 0.1667, 0.6667, 0.3808], ["C", 0.3333, 0.0, 0.3808], ["C", 0.1667, 0.1667, 0.3808], ["C", 0.3333, 0.5, 0.3808], ["C", 0.5, 0.8333, 0.3808], ["C", 0.5, 0.3333, 0.3808], ["C", 0.6667, 0.6667, 0.3808], ["C", 0.8333, 0.0, 0.3808], ["C", 0.6667, 0.1667, 0.3808], ["C", 0.8333, 0.5, 0.3808], ["C", 0.0, 0.8333, 0.3808], ["C", 0.0, 0.3333, 0.3808], ["H", 0.1667, 0.6667, 0.3564], ["H", 0.3333, 0.0, 0.3564], ["H", 0.1667, 0.1667, 0.3564], ["H", 0.3333, 0.5, 0.3564], ["H", 0.5, 0.8333, 0.3564], ["H", 0.5, 0.3333, 0.3564], ["H", 0.6667, 0.6667, 0.3564], ["H", 0.8333, 0.0, 0.3564], ["H", 0.6667, 0.1667, 0.3564], ["H", 0.8333, 0.5, 0.3564], ["H", 0.0, 0.8333, 0.3564], ["H", 0.0, 0.3333, 0.3564], ["Si", 0.9982, 0.4992, 0.9989], ["Si", 0.1678, 0.8337, 0.9997], ["Si", 0.9989, 0.0035, 0.9993], ["Si", 0.1713, 0.3364, 0.0009], ["Si", 0.3348, 0.665, 0.9996], ["Si", 0.3302, 0.163, 0.9991], ["Si", 0.4997, 0.499, 0.9998], ["Si", 0.669, 0.8323, 0.9992], ["Si", 0.5008, 0.9982, 0.9992], ["Si", 0.6625, 0.33, 0.0006], ["Si", 0.8314, 0.6643, 0.9998], ["Si", 0.8373, 0.1691, 0.9987], ["C", 0.1668, 0.6659, 0.013], ["C", 0.3341, 0.9992, 0.0141], ["C", 0.1661, 0.1668, 0.0142], ["C", 0.3355, 0.5014, 0.0148], ["C", 0.5014, 0.8317, 0.0135], ["C", 0.4967, 0.3308, 0.0137], ["C", 0.6668, 0.6653, 0.0141], ["C", 0.8331, 0.0008, 0.0137], ["C", 0.668, 0.1656, 0.0133], ["C", 0.8322, 0.4987, 0.0142], ["C", 0.9996, 0.8343, 0.0127], ["C", 0.0026, 0.3356, 0.0138], ["Si", 0.1667, 0.6663, 0.0569], ["Si", 0.3336, 0.9999, 0.0571], ["Si", 0.1663, 0.1664, 0.0573], ["Si", 0.3338, 0.5005, 0.0576], ["Si", 0.5003, 0.8328, 0.0569], ["Si", 0.4989, 0.3326, 0.0571], ["Si", 0.6665, 0.6662, 0.0572], ["Si", 0.8332, 0.0002, 0.057], ["Si", 0.6669, 0.1661, 0.0569], ["Si", 0.8331, 0.4997, 0.0573], ["Si", 0.9998, 0.8337, 0.0568], ["Si", 0.0003, 0.3338, 0.0571], ["C", 0.1667, 0.5, 0.0716], ["C", 0.3333, 0.8333, 0.0716], ["C", 0.1667, 1.0, 0.0716], ["C", 0.3333, 0.3333, 0.0716], ["C", 0.5, 0.6667, 0.0716], ["C", 0.5, 0.1667, 0.0716], ["C", 0.6667, 0.5, 0.0716], ["C", 0.8333, 0.8333, 0.0716], ["C", 0.6667, 1.0, 0.0716], ["C", 0.8333, 0.3333, 0.0716], ["C", 0.0, 0.6667, 0.0716], ["C", 0.0, 0.1667, 0.0716], ["Si", 0.1667, 0.5, 0.1148], ["Si", 0.3333, 0.8333, 0.1148], ["Si", 0.1667, 1.0, 0.1148], ["Si", 0.3333, 0.3333, 0.1148], ["Si", 0.5, 0.6667, 0.1148], ["Si", 0.5, 0.1667, 0.1148], ["Si", 0.6667, 0.5, 0.1148], ["Si", 0.8333, 0.8333, 0.1148], ["Si", 0.6667, 1.0, 0.1148], ["Si", 0.8333, 0.3333, 0.1148], ["Si", 0.0, 0.6667, 0.1148], ["Si", 0.0, 0.1667, 0.1148], ["C", 0.1667, 0.6667, 0.1292], ["C", 0.3333, 0.0, 0.1292], ["C", 0.1667, 0.1667, 0.1292], ["C", 0.3333, 0.5, 0.1292], ["C", 0.5, 0.8333, 0.1292], ["C", 0.5, 0.3333, 0.1292], ["C", 0.6667, 0.6667, 0.1292], ["C", 0.8333, 0.0, 0.1292], ["C", 0.6667, 0.1667, 0.1292], ["C", 0.8333, 0.5, 0.1292], ["C", 0.0, 0.8333, 0.1292], ["C", 0.0, 0.3333, 0.1292], ["Si", 0.1667, 0.6667, 0.1722], ["Si", 0.3333, 0.0, 0.1722], ["Si", 0.1667, 0.1667, 0.1722], ["Si", 0.3333, 0.5, 0.1722], ["Si", 0.5, 0.8333, 0.1722], ["Si", 0.5, 0.3333, 0.1722], ["Si", 0.6667, 0.6667, 0.1722], ["Si", 0.8333, 0.0, 0.1722], ["Si", 0.6667, 0.1667, 0.1722], ["Si", 0.8333, 0.5, 0.1722], ["Si", 0.0, 0.8333, 0.1722], ["Si", 0.0, 0.3333, 0.1722], ["C", 1.0, 0.5, 0.1865], ["C", 0.1667, 0.8333, 0.1865], ["C", 0.0, 0.0, 0.1865], ["C", 0.1667, 0.3333, 0.1865], ["C", 0.3333, 0.6667, 0.1865], ["C", 0.3333, 0.1667, 0.1865], ["C", 0.5, 0.5, 0.1865], ["C", 0.6667, 0.8333, 0.1865], ["C", 0.5, 1.0, 0.1865], ["C", 0.6667, 0.3333, 0.1865], ["C", 0.8333, 0.6667, 0.1865], ["C", 0.8333, 0.1667, 0.1865], ["Si", 1.0, 0.5, 0.2296], ["Si", 0.1667, 0.8333, 0.2296], ["Si", 0.0, 0.0, 0.2296], ["Si", 0.1667, 0.3333, 0.2296], ["Si", 0.3333, 0.6667, 0.2296], ["Si", 0.3333, 0.1667, 0.2296], ["Si", 0.5, 0.5, 0.2296], ["Si", 0.6667, 0.8333, 0.2296], ["Si", 0.5, 1.0, 0.2296], ["Si", 0.6667, 0.3333, 0.2296], ["Si", 0.8333, 0.6667, 0.2296], ["Si", 0.8333, 0.1667, 0.2296], ["C", 0.1667, 0.6667, 0.244], ["C", 0.3333, 0.0, 0.244], ["C", 0.1667, 0.1667, 0.244], ["C", 0.3333, 0.5, 0.244], ["C", 0.5, 0.8333, 0.244], ["C", 0.5, 0.3333, 0.244], ["C", 0.6667, 0.6667, 0.244], ["C", 0.8333, 0.0, 0.244], ["C", 0.6667, 0.1667, 0.244], ["C", 0.8333, 0.5, 0.244], ["C", 0.0, 0.8333, 0.244], ["C", 0.0, 0.3333, 0.244], ["H", 0.1667, 0.6667, 0.2684], ["H", 0.3333, 0.0, 0.2684], ["H", 0.1667, 0.1667, 0.2684], ["H", 0.3333, 0.5, 0.2684], ["H", 0.5, 0.8333, 0.2684], ["H", 0.5, 0.3333, 0.2684], ["H", 0.6667, 0.6667, 0.2684], ["H", 0.8333, 0.0, 0.2684], ["H", 0.6667, 0.1667, 0.2684], ["H", 0.8333, 0.5, 0.2684], ["H", 0.0, 0.8333, 0.2684], ["H", 0.0, 0.3333, 0.2684], ["Hf", 0.9445, 0.1633, 0.8083], ["O", 0.8209, 0.6565, 0.6651], ["O", 0.3335, 0.609, 0.7817], ["O", 0.1697, 0.8196, 0.6631], ["O", 0.7728, 0.5275, 0.8465], ["Hf", 0.4793, 0.7259, 0.7477], ["Hf", 0.5802, 0.5069, 0.8732], ["O", 0.1727, 0.8378, 0.9617], ["O", 0.9075, 0.3186, 0.8412], ["O", 0.971, 0.8579, 0.846], ["O", 0.7529, 0.5794, 0.9046], ["O", 0.5077, 0.1293, 0.7793], ["Sc", 0.9427, 0.6977, 0.8704], ["O", 0.553, 0.6544, 0.9072], ["O", 0.9661, 0.9461, 0.7255], ["O", 0.1364, 0.7257, 0.8502], ["Sc", 0.8199, 0.4861, 0.6916], ["O", 0.2317, 0.812, 0.7881], ["O", 0.7289, 0.4283, 0.775], ["O", 0.8941, 0.414, 0.731], ["O", 0.3976, 0.393, 0.8981], ["O", 0.3325, 0.7763, 0.7266], ["O", 0.659, 0.3314, 0.6626], ["O", 0.3348, 0.6597, 0.9611], ["O", 0.2761, 0.9408, 0.907], ["Hf", 0.2984, 0.3906, 0.6938], ["O", 0.0332, 0.6864, 0.7154], ["O", 0.8744, 0.977, 0.7897], ["O", 0.8626, 0.1822, 0.9618], ["O", 0.4744, 0.5624, 0.719], ["O", 0.8211, 0.1451, 0.7277], ["Hf", 0.3588, 0.5097, 0.9316], ["Sc", 0.81, 0.8242, 0.7597], ["Hf", 0.4761, 0.1713, 0.6905], ["O", 0.5254, 0.0688, 0.7236], ["Hf", 0.4176, 0.2047, 0.8113], ["O", 0.3762, 0.753, 0.8966], ["Sc", 0.5956, 0.0202, 0.8095], ["O", 0.0863, 0.2529, 0.7729], ["O", 0.8386, 0.1513, 0.663], ["Hf", 0.8033, 0.397, 0.817], ["O", 0.4917, 0.0302, 0.6627], ["Hf", 0.6972, 0.2223, 0.747], ["O", 0.5332, 0.9081, 0.7708], ["O", 0.308, 0.1442, 0.9621], ["Hf", 0.758, 0.7582, 0.9285], ["O", 0.8244, 0.6542, 0.9617], ["O", 0.1929, 0.4908, 0.7138], ["Hf", 0.2154, 0.6394, 0.8142], ["Hf", 0.853, 0.0268, 0.6957], ["Hf", 0.5646, 0.8122, 0.8728], ["O", 0.493, 0.9841, 0.9622], ["Hf", 0.9233, 0.5958, 0.7564], ["O", 0.126, 0.1322, 0.9057], ["Sc", 0.1688, 0.131, 0.7439], ["O", 0.4335, 0.3626, 0.8416], ["O", 0.2352, 0.0653, 0.7825], ["O", 0.2466, 0.9987, 0.7203], ["O", 0.7438, 0.0251, 0.8392], ["Hf", 0.7574, 0.1884, 0.8734], ["O", 0.3283, 0.1789, 0.6624], ["Hf", 0.1917, 0.6575, 0.6921], ["O", 0.9986, 0.5113, 0.6643], ["Sc", 0.026, 0.3222, 0.7365], ["O", 0.9825, 0.4972, 0.9612], ["Sc", 0.557, 0.451, 0.7465], ["O", 0.9707, 0.8412, 0.9084], ["O", 0.6838, 0.827, 0.9621], ["O", 0.3666, 0.2814, 0.722], ["O", 0.4269, 0.8223, 0.8344], ["O", 0.4295, 0.3644, 0.7834], ["Sc", 0.6522, 0.673, 0.6906], ["O", 0.2586, 0.4963, 0.8368], ["O", 0.5552, 0.0114, 0.8794], ["O", 0.7854, 0.345, 0.9016], ["O", 0.0029, 0.0158, 0.9608], ["O", 0.7596, 0.8833, 0.8924], ["O", 0.5706, 0.6539, 0.8468], ["O", 0.8989, 0.1555, 0.8951], ["Sc", 0.9607, 0.0048, 0.8747], ["O", 0.6116, 0.2205, 0.8326], ["Sc", 0.1097, 0.8921, 0.81], ["O", 0.9931, 0.9872, 0.6641], ["Hf", 0.8089, 0.4642, 0.9376], ["O", 0.3308, 0.6628, 0.6619], ["O", 0.1636, 0.405, 0.9079], ["Sc", 0.4426, 0.5309, 0.8085], ["O", 0.1726, 0.3439, 0.6588], ["O", 0.6922, 0.8456, 0.6638], ["O", 0.6002, 0.6559, 0.774], ["O", 0.492, 0.5018, 0.9625], ["Hf", 0.0221, 0.2197, 0.9326], ["Hf", 0.1604, 0.9985, 0.934], ["O", 0.7638, 0.6132, 0.7271], ["Sc", 0.2235, 0.3383, 0.8682], ["O", 0.6838, 0.8383, 0.7222], ["Hf", 0.3351, 0.9003, 0.867], ["O", 0.9503, 0.7673, 0.7789], ["O", 0.3012, 0.0285, 0.8387], ["O", 0.0757, 0.167, 0.8428], ["O", 0.4909, 0.5019, 0.6632], ["O", 0.0929, 0.2128, 0.7108], ["O", 0.7885, 0.2089, 0.7884], ["Hf", 0.3546, 0.9497, 0.7533], ["O", 0.6317, 0.3372, 0.7181], ["Sc", 0.0653, 0.8796, 0.6945], ["Sc", 0.3471, 0.8358, 0.9376], ["O", 0.6572, 0.3308, 0.9633], ["O", 0.1877, 0.3476, 0.9631], ["O", 0.0065, 0.5334, 0.7944]]}, "definitions": "The barrier for holes is the channel's valence edge less the insulator's, and that for electrons is the insulator's conduction edge less the channel's. By our own rule, the glass's valence edge passes over one filled level for every 20 anions, which in oxides usually puts it 0.2 to 0.7 eV under the highest, and with nitrogen can put it further. Its conduction edge passes over up to as many empty levels that are spread over fewer than ten atoms.", "run_times": ["r²SCAN and HSE06 on the channel's crystal (8 atoms): 8 s on 16 vCPUs (Intel Xeon).", "melt, quench and vibrations of the glass with PET-MAD, 6 runs (98 atoms): 1,134 to 1,281 s each on 4 vCPUs (Intel Xeon).", "r²SCAN relaxation of the glass in the DFT code, 6 runs (98 atoms): 154 to 332 s each on 16 vCPUs (AMD EPYC, Intel Xeon).", "levels of the glass in the DFT code, once with HSE06 and twice with dielectric-dependent PBE0, 6 runs (98 atoms): 350 to 711 s each on 16 vCPUs (AMD EPYC, Intel Xeon).", "melt and quench of the insulator on the channel with PET-MAD, 10 runs (278 atoms): 705 to 1,762 s each on 16 vCPUs (AMD EPYC, Intel Xeon).", "r²SCAN relaxation of the stack in the DFT code, 10 runs (374 atoms): 239 to 683 s each on 16 vCPUs (Intel Xeon)."]}